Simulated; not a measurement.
{"formula": "Zn3BeTe4", "space_group": "P-43m", "property": "point defect", "of": {"defect": "N on Te's site"}, "method": {"name": "r²SCAN+rVV10 supercell at one k-point, searched from several starting structures in PBEsol, corrected for its size, and set against HSE06's band edges", "program": "VASP 6.6.1, with our DFT code for the band edges and the permittivity, and pydefect 0.10.1 for the correction", "known_error": "Twenty-four acceptors' levels were 0.26 eV from measured ones on average, and mostly too deep; formation energies were 0.5 eV off for Schottky and Frenkel pairs, nearly all in halides, and a like calculation of neutral oxygen vacancies was 0.8 eV off."}, "notes": ["Charges from +3 to −1 were calculated, in a supercell of 48 atoms whose images lie 10.3 Å apart. There, at one mean-value k-point, away from Γ, VASP relaxed 14 defect structures with PBEsol, and then, with r²SCAN+rVV10, the best at each charge that the defect held. A relaxation stops, often at its first step in the second functional, once it is predicted to gain under 4 meV more in the first or 8 meV in the second, and that gain is counted. One that runs out of steps may have up to 50 meV left. The size correction (after Kumagai and Oba) uses a static permittivity of 9.8.", "N₂ is taken as no richer than at 1000 K and 1 bar, and all else is at 0 K.", "The remaining notes are on the crystal's structure and ground state.", "The gap in r²SCAN+rVV10 is typically 20 to 30% too narrow, by our tests.", "With spin–orbit coupling a gap in r²SCAN+rVV10 is usually too narrow, so it needn't be nearer the real one than the gap without."], "caution": "Some of these results are doubtful; see the notes after them.", "values": {"host_band_gap_eV": 2.78, "stable_charges": [0, -1], "transition_levels": [{"charges": "0/-1", "above_valence_band_eV": 0.1, "below_conduction_band_eV": 2.68, "kind": "shallow acceptor"}], "formation_energy_with_fermi_level_at_valence_band_top_eV": {"0": 3.9, "-1": 4.0}, "formation_energy_with_fermi_level_in_mid_gap_eV": 2.61, "growth_for_these_energies": {"favours_the_defect": "most", "chemical_potentials_from_elements_at_0_K_eV": {"N": -1.77, "Te": 0.0}, "in_equilibrium_with": ["the phases into which the crystal would decompose, in its place", "elemental Te", "solid BeTe from the Materials Project", "solid Be₃N₂ from the Materials Project"]}}, "structure": {"cell": {"a": 5.972}, "sites": [["Zn", "3c", 0, 0.5, 0.5], ["Be", "1a", 0, 0, 0], ["Te", "4e", 0.2393, 0.2393, 0.2393]], "relaxed_in": "r²SCAN+rVV10", "starting_structure": "a calculated one, made by putting other elements into a structure from the Materials Project or the Crystallography Open Database and relaxing it with the learned potential PET-OMat"}, "ground_state": {"method": "r²SCAN+rVV10", "program": "our DFT code", "energy_above_hull_meV_per_atom": 12, "magnetic_order": "none"}, "notes_on_the_results": {"notes": ["Aligned by the mean electrostatic potential, HSE06's valence-band top lies 0.26 eV below r²SCAN+rVV10's, and its conduction-band bottom 0.23 eV above r²SCAN+rVV10's, whose gap is 2.29 eV with the supercell's settings. These values leave out spin–orbit coupling, which narrows the ground state's gap by 0.28 eV. Unless it is said below, a deep level stays put while those edges move, so its depth changes by that edge's shift.", "The level (0/−1) is shallow: no deeper state of its hole was found by a search that began in PBEsol, and a hydrogen-like model with a calculated band mass of 0.68 free-electron masses binds it by roughly 0.095 eV.", "At a charge of −1, it has 1 Be at 1.65 Å and 3 Zn at 2.00 Å, where Te had 1 Be at 2.48 Å and 3 Zn at 2.63 Å, and one Be atom has moved 0.8 Å towards the defect's site.", "These energies put the crystal 12 meV per atom above its competing phases of other formulas, which is within the functional's error, so it is taken as level with them, which narrows the chemical potentials' range or fixes them.", "With the Fermi level at the valence-band top, the formation energy is 6.84 eV at a charge of +3, 5.90 eV at +2 and 5.21 eV at +1. By these runs those charges are never stable, and in a larger cell the defect may not keep them.", "Only the nearest neighbours are listed, so longer bonds may be left out. HSE06 often makes so wide a gap too narrow, by a few tenths of an eV or, in the widest, by over 2 eV, so levels may lie further from one edge or both than is given, and one just inside the true gap may be missed. The edges' error also passes into the formation energies of charged states, and of those with a shallow or localised carrier."]}, "run_times": {"this_property": ["Our DFT code, r²SCAN single point, 2 runs (8 atoms): 6 s (54 k-points) and 8 s (256 k-points) on 4 vCPUs (AMD EPYC).", "Our DFT code, r²SCAN single point with band energies, 2 runs (8 atoms, 54 k-points): 5 s (bands at 4 k-points) and 8 s (bands at 19 k-points) on 4 vCPUs (AMD EPYC).", "Our DFT code, HSE06 single point (8 atoms, 54 k-points): 18 s on 16 vCPUs (AMD EPYC).", "Our DFT code, r²SCAN single point with band energies (8 atoms, 5×5×5 k-mesh, bands at 4 k-points): 9 s on 4 vCPUs (AMD EPYC).", "Our DFT code, r²SCAN DFPT Γ-point phonons, permittivity and Born charges with their ground state (8 atoms, 5×5×5 k-mesh, further k-points of its own for the field's response): 93 s on 4 vCPUs (Intel Xeon Platinum 8124M).", "pydefect, finite-size charge corrections, 15 runs: 2 to 3 s each on 4 vCPUs (Intel Xeon), summing to 31 s.", "Its runs, timed or not, include those on the perfect crystal, and any on an element, but not those behind its hull of competing phases."]}}